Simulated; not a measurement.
{"formula": "Cu12Zn3Ga", "space_group": "P4/mmm", "property": "plasma frequency and Fermi velocity", "method": {"name": "r²SCAN", "program": "The DFT code and BoltzTraP2 26.3.1", "known_error": "In our tests on 28 metals, its plasma frequencies missed the measured ones by 13% in the median and were mostly too high, most of all in the magnets Fe and FeSn, at 1.7 and 2.6 times the measured."}, "notes": ["BoltzTraP2 interpolated the bands from 4732 irreducible k-points. The sums over the Fermi surface are at 300 K, without spin–orbit coupling. The plasma frequency is Drude's, unscreened. All electrons are taken to have one mean free path λ, which isn't calculated. Correlations that make electrons heavier are left out."], "structure": {"cell": {"a": 3.635, "c": 14.487}, "sites": [["Cu", "1a", 0, 0, 0], ["Cu", "1b", 0, 0, 0.5], ["Cu", "2g", 0, 0, 0.249], ["Cu", "4i", 0, 0.5, 0.1244], ["Cu", "4i", 0, 0.5, 0.3741], ["Zn", "1c", 0.5, 0.5, 0], ["Zn", "2h", 0.5, 0.5, 0.2488], ["Ga", "1d", 0.5, 0.5, 0.5]], "relaxed_in": "r²SCAN", "starting_structure": "a calculated one from the Alexandria database"}, "values": {"plasma_frequency_eV": 8.01, "rms_fermi_velocity_1e5_m_per_s": 10.2, "resistivity_times_mean_free_path_1e-16_ohm_m2": 8.12, "lowest_plasma_frequency_eV": 7.77, "highest_plasma_frequency_eV": 8.13, "resistivity_times_mean_free_path_along_best_axis_1e-16_ohm_m2": 7.8, "resistivity_times_mean_free_path_along_worst_axis_1e-16_ohm_m2": 8.86}, "ground_state": {"method": "r²SCAN", "program": "dft", "energy_above_hull_meV_per_atom": 4, "magnetic_order": "none"}, "notes_on_the_results": {"notes": ["The plasma frequency is 8.13 eV in the ab plane and 7.77 along c, with a root mean square of 8.01. On their own k-mesh, these sums have 0.28 states per eV and atom at the Fermi level.", "The resistivity times λ is 7.80 × 10⁻¹⁶ Ω m² in the ab plane and 8.86 along c, with a harmonic mean of 8.12."]}, "run_times": {"this_property": ["r²SCAN single point with band energies, 21 runs (16 atoms, 256 k-points): from 14 s (bands at 56 k-points) to 77 s (bands at 591 k-points) on 16 vCPUs, summing to 16 min.", "BoltzTraP2, band interpolation and Boltzmann transport, 5 runs (16 atoms, 10 bands): from 10 s (56 irreducible k-points) to 30 s (1,755 irreducible k-points) on 4 vCPUs (AMD EPYC), summing to 83 s.", "BoltzTraP2, band interpolation and Boltzmann transport (16 atoms, 10 bands, 4,732 irreducible k-points): 2.0 min on 32 vCPUs (Intel Xeon).", "Together these used 5.5 vCPU-hours."]}}